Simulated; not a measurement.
{"step": "AlClF2* → AlF2* + Cl*", "face": "RhAl(110)", "about": "Part of a network of reactions for the thermal atomic layer deposition of RhAl on itself. The slab was cut from the crystal at rev-vdW-DF2's lattice (a = 2.990 Å), and is 6.4 Å thick, with its lowest 50% of atoms held and Al and Rh outermost. In rev-vdW-DF2 it had the lowest surface energy of 8 endings of 5 low-index faces that aren't polar, each in its smallest cell, at chemical potentials midway between those of the film's equilibria with its two neighbouring solids. In rev-vdW-DF2's tests of this slab with Cl, CO and an adatom, a finer k-mesh than the energies' moved an energy of adsorption by up to 0.04 eV (2.3%), a wider cell (where the site was the same) by 0.009 eV (0.5%), and more held layers by 0.06 eV (3.7%), where the percentages are of those energies' mean size.", "method": "Plane-wave PAW DFT in our DFT code. rev-vdW-DF2 made the structures and vibrations, from starts that learned potentials proposed, and r²SCAN+rVV10, optB88-vdW and RPBE are single points on those structures. optB88-vdW is close kin to rev-vdW-DF2, so their agreement shows little, and RPBE has no dispersion, so it binds large fragments too weakly. A star marks what is adsorbed. Each fragment is alone in its cell on a clean face, where a film that grows is crowded and rough. Energies are electronic, with no zero-point energy unless they say so. The slab is Al32Rh32, with its lowest 32 atoms held, in a cell of 1.01 nm² by 22.5 Å, with a dipole correction. Its k-mesh is 2×2 shifted for structures and 3×3 for energies, which are extrapolated from a Gaussian smearing of 0.2 eV. Each energy had a search for lower electronic states. rev-vdW-DF2's also tested for a magnet, and the other methods have spin only where it found one. Wavenumbers are with the slab held still, so by the reduced mass the stretch of a bond to one of its atoms is too low, by up to about half where that atom is much the lighter. Reactants and products are each at their lowest found, and apart, from runs that aren't among those timed here. Free molecules and solids were relaxed in rev-vdW-DF2 too, in cells and meshes of their own, and each method has one cutoff for them and the slab. Atoms count as bonded within 1.22 times the sum of their covalent radii plus 0.1 Å, and hollows of different stacking aren't told apart.", "search": "The learned potential PET-MAD began 18 scans and 40 guesses with the bonds half made, and refined the lowest, which it also tried at 24 other places. Another learned potential climbed from 32 copies of the lowest tops. DFT tried 4 of the lowest paths, and a lower one may exist. Moves between sites and conformers are taken to be faster than the step. One calculator jumped between all these structures, which is the likely cause of any warning on its trajectory's energy.", "known_errors": ["Against 15 barriers of small molecules on Ru, Rh, Ir and NiAl, derived from measurements (three are those of functionals that match molecular beams, one of them RPBE), the mean absolute error was 0.41 eV (46% of the mean size) in rev-vdW-DF2, 0.50 (55%) in r²SCAN+rVV10, 0.35 (39%) in optB88-vdW and 0.16 (18%) in RPBE. On average rev-vdW-DF2 put the 7 from the gas 0.56 eV (77%) too low, the 5 splittings on the surface 0.29 eV (31%) too low and the 3 recombinations 0.28 eV (22%) too high. In rev-vdW-DF2, 29 differences between them of over 0.2 eV (0.87 on average) were 58% off, and 86% had the right sign. So rev-vdW-DF2 missed our pass mark (0.2 eV and 25%, with differences under 50% off and 85% right in sign). RPBE met it. Trends between faces are barely tested. No measured case had a halogen, a precursor or a large ligand, or was on Mo or a silicide.", "In all 26 whole reactions that were checked against tabulated enthalpies (of metal halides, carbonyls and RuO₄), all four methods put the way from the gaseous precursor to the film too far uphill, by a mean 1.6 to 1.9 eV a molecule (47% to 57% of the mean size). Their spread doesn't show this error, and how it's shared among the steps is unknown.", "A random 162 steps were searched again on PET-MAD alone, about three times as hard and from another seed. In rev-vdW-DF2 its top was over 0.1 eV lower (about 14% of a typical barrier) in 24, and that much higher in 11. Only 10 of the lower ones were converged saddles that lead to the products, and those were at most 0.5 eV lower.", "As a test of the program alone, VASP made r²SCAN+rVV10 single points on the same structures for 1099 steps of smaller fragments without spin. Its barriers differed from our DFT code's by a mean 0.004 eV (0.6% of their mean size), and by at most 0.03."], "outcome": "The top is a saddle that was converged on DFT's forces, with a negative curvature along its mode. DFT relaxations from its two sides gave the structures before and after it. Those could stop at 0.05 eV/Å, so either may be a shelf and no true minimum.", "top_above_the_reactants_eV": {"rev-vdW-DF2": 0.21, "r²SCAN+rVV10": 0.19, "optB88-vdW": 0.21, "RPBE": 0.24, "range": "0.05 eV, 24% of their mean size (0.02 eV without RPBE)"}, "top_above_the_free_molecule_eV": {"rev-vdW-DF2": -1.82, "r²SCAN+rVV10": -2.11, "optB88-vdW": -1.84, "RPBE": -0.96, "range": "1.15 eV, 68% of their mean size (0.29 eV without RPBE)", "signs": "agree"}, "reaction_energy_eV": {"rev-vdW-DF2": -0.1, "r²SCAN+rVV10": -0.11, "optB88-vdW": -0.05, "RPBE": -0.04, "range": "0.07 eV, of values near zero (0.06 eV without RPBE)", "signs": "agree"}, "rates": {"about": "By transition-state theory, at kT/h over the highest in free energy of the top and the two sides, with no tunnelling, diffusion or count of equivalent paths. Where two fragments meet, a constant is per site, and is to be multiplied by both coverages. The adsorbate's atoms vibrate harmonically on a rigid slab, with imaginary modes and those under 50 cm⁻¹ raised to that, which understates the entropy of what is loosely bound.", "°C": [200, 300, 400], "forward": {"rev-vdW-DF2_zero_point_change_to_the_top_eV": -0.01, "rev-vdW-DF2_prefactor_over_the_top_at_300_°C_per_s": "2.6e+12", "log10_rate_constant_per_s": {"rev-vdW-DF2": [10.3, 10.7, 11.0], "r²SCAN+rVV10": [10.5, 10.9, 11.1], "optB88-vdW": [10.3, 10.7, 10.9], "RPBE": [10.0, 10.4, 10.7], "range": [0.5, 0.5, 0.4], "range_without_RPBE": [0.2, 0.2, 0.2]}}, "backward": {"rev-vdW-DF2_zero_point_change_to_the_top_eV": 0.0, "rev-vdW-DF2_prefactor_over_the_top_at_300_°C_per_s": "1.7e+12", "log10_rate_constant_per_s": {"rev-vdW-DF2": [8.9, 9.5, 9.9], "r²SCAN+rVV10": [9.0, 9.6, 10.0], "optB88-vdW": [9.4, 9.9, 10.3], "RPBE": [9.2, 9.8, 10.1], "range": [0.5, 0.4, 0.4], "range_without_RPBE": [0.5, 0.4, 0.4]}}, "from_the_gas": {"about": "Of an ideal gas that is trapped at every collision, and then either leaves or takes this step, on 15 sites a nm².", "collisions_per_site_and_s_at_10_Pa": [8100.0, 7300.0, 6800.0], "log10_chance_per_collision": {"rev-vdW-DF2": [0.0, 0.0, 0.0], "r²SCAN+rVV10": [0.0, 0.0, 0.0], "optB88-vdW": [0.0, 0.0, 0.0], "RPBE": [0.0, 0.0, 0.0], "range": [0.0, 0.0, 0.0], "range_without_RPBE": [0.0, 0.0, 0.0]}}}, "in_rev-vdW-DF2": {"apart": {"AlClF2*": "Al to 1 Al and 2 Rh; Cl to 1 Rh; F to 1 Al", "AlF2*": "Al to 2 Al and 2 Rh; F to 1 Al", "Cl*": "Cl to 1 Al and 2 Rh"}, "along_the_path": {"before": {"eV_against_the_top_on_the_structures_mesh": -0.12, "parting_Al1–Cl2_Å": 2.28, "bonded": "Al to 2 Al and 1 Rh; Cl to 1 Al; F to 1 Al"}, "top": {"eV_against_the_top_on_the_structures_mesh": 0.0, "parting_Al1–Cl2_Å": 2.49, "bonded": "Al to 2 Al and 1 Rh; Cl to 1 Al; F to 1 Al"}, "after": {"eV_against_the_top_on_the_structures_mesh": -0.35, "parting_Al1–Cl2_Å": 4.41, "bonded": "Al to 2 Al and 2 Rh; Cl to 1 Al and 2 Rh; F to 1 Al"}}, "at_the_top": {"bonds_to_the_slab_Å": {"Al1–Rh(s)": [2.43], "Al1–Al(s)": [2.82, 2.95], "Cl2–Al(s)": [2.42], "F3–Al(s)": [1.92]}, "own_bonds_Å": {"Al1–Cl2": 2.49, "Al1–F3": 1.81, "Al1–F4": 1.66}, "bader_charge_e": -0.33, "bader_charges_e": {"Al1": 2.25, "Cl2": -0.76, "F3": -0.95, "F4": -0.87}, "work_function_eV": {"clean": 5.05, "with_it": 5.59}, "d_band_centre_of_the_bonded_atoms_when_clean_eV": -1.61, "largest_move_of_a_slab_atom_Å": 0.12, "wavenumbers_cm-1": "19i 66 89 113 134 172 211 221 251 331 506 830", "structure_Å": "Al1 0.00 0.00 2.11; Cl2 1.02 -2.27 2.16; F3 1.71 0.57 1.99; F4 -0.60 0.18 3.64; Al(s) 1.90 0.48 0.08; Al(s) 0.05 -2.02 -0.04; Rh(s) -0.77 0.41 -0.15"}}, "notes": ["No barrier was sought between the gas and its adsorbed state."], "run_times": ["a search for a fragment's poses with the learned potential PET-MAD (68 atoms): 284 s on 16 vCPUs (AMD EPYC).", "a search for a step's saddles with the learned potential PET-MAD (68 atoms): 330 s on 16 vCPUs (AMD EPYC).", "rev-vdW-DF2 search for a saddle and its ends in our DFT code, with the learned potential PET-MAD choosing the steps, 2 runs (68 atoms): 258 to 523 s each on 16 vCPUs (AMD EPYC).", "rev-vdW-DF2 relaxation of a slab in our DFT code (64 atoms): 21 s on 16 vCPUs (AMD EPYC).", "rev-vdW-DF2 single point on a slab in our DFT code, with a search for lower electronic states, 3 runs (64 to 68 atoms): 12 to 156 s each on 16 vCPUs (AMD EPYC).", "r²SCAN+rVV10 single point on a slab in our DFT code, with a search for lower electronic states, 2 runs (64 to 68 atoms): 55 to 523 s each on 16 vCPUs (AMD EPYC, Intel Xeon).", "optB88-vdW single point on a slab in our DFT code, with a search for lower electronic states, 2 runs (64 to 68 atoms): 19 to 28 s each on 16 vCPUs (AMD EPYC).", "RPBE single point on a slab in our DFT code, with a search for lower electronic states, 2 runs (64 to 68 atoms): 16 to 30 s each on 16 vCPUs (AMD EPYC).", "searches for saddles and their ends with a learned potential, and not DFT (68 atoms): 5 s on one shared H100.", "rev-vdW-DF2 force constants of an adsorbate by finite differences in our DFT code (68 atoms): 311 s on 16 vCPUs (Intel Xeon)."]}